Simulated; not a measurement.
{"formula": "La6Co2Ge", "space_group": "Immm", "property": "Bader charges", "method": {"name": "r²SCAN, with Bader's analysis of the density", "program": "our DFT code", "known_error": "In our tests on over 100 crystals, our DFT code's and VASP's mean charges of an element differed by 0.01 e in the median, and by about 0.3 e at most, in perchlorates, where our DFT code's match a calculation with all the electrons."}, "notes": ["Sites are numbered by element in the order of the structure's list, and are given only where an element's atoms differ by 0.05 e or more.", "A Bader charge is not an oxidation state: in a salt it's usually smaller, and in an alloy it also counts how the atoms share the space.", "Our own script averages the atoms' charges, and gives any maximum of the density on a bond between two like atoms of a non-metal or metalloid to those atoms.", "Electrons between the atoms, as in an electride, count as an atom's unless the density has a maximum there.", "The remaining notes are on the crystal's structure and ground state.", "r²SCAN puts the magnetic metals Cr, Fe and Co too low in energy beside many of their compounds, so one that has been made can seem unstable, most of all where that element is among its competing phases."], "values": {"mean_charges_e": {"La": 0.77, "Co": -1.46, "Ge": -1.72}, "charges_of_unlike_sites_e": {"La1": 0.57, "La2": 0.84, "La3": 0.91, "Co1": -1.39, "Co2": -1.54, "Ge1": -1.9, "Ge2": -1.54}, "mean_basin_volumes_Å3": {"La": 28.4, "Co": 22.7, "Ge": 35.4}}, "structure": {"cell": {"a": 9.193, "b": 10.341, "c": 10.563}, "sites": [["La", "8l", 0, 0.3022, 0.2211], ["La", "8m", 0.1873, 0, 0.1619], ["La", "8n", 0.3006, 0.3333, 0], ["Co", "4g", 0, 0.2311, 0], ["Co", "4i", 0, 0, 0.344], ["Ge", "2b", 0, 0.5, 0.5], ["Ge", "2d", 0.5, 0, 0.5]], "relaxed_in": "r²SCAN", "starting_structure": "a calculated one from the Alexandria database"}, "ground_state": {"method": "r²SCAN", "program": "our DFT code", "energy_above_hull_meV_per_atom": 76, "magnetic_order": "none"}, "run_times": {"this_property": ["Our DFT code, r²SCAN single point with Bader charges (18 atoms, 192 k-points): 46 s on 16 vCPUs (Intel Xeon)."]}}